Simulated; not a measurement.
{"formula": "Sr2Au2Ga3", "space_group": "C2/m", "property": "optical response and colour of a metal", "method": {"name": "r²SCAN", "program": "dft", "known_error": "In our tests on 21 metals, its reflectance near 633 nm missed the measured one by 4 percentage points in the median, but by 19 to 28 in copper, TiN and AuAl₂, and in an earlier test by 38 in VN."}, "notes": ["The spectrum is that of independent particles, without local fields or spin–orbit coupling. The free electrons' damping isn't calculated, but taken as 0.1 eV. The transitions between bands are smeared by 0.1 eV, and their lifetimes, which would smooth peaks and dips, are left out.", "A reflectance is a flat surface's at normal incidence, and the colour is that of its mirror reflection in daylight. They and ε are means over polarisations. The film is free-standing and has that mean ε, and the sunlight is AM1.5G. The sphere is far smaller than the wavelength, and a value for a range is a mean over photon energy.", "r²SCAN puts the filled d bands of Au too high, so any transitions from them begin too low, in a true metal by some tenths of an eV.", "The lowest plasmon is taken as the first energy at which ε₁ rises through zero with an ε₂ under 2, or under 5 if that zero is sharp. The strongest peak of energy loss can lie far higher. Over 8 eV ε₁ often grazes zero, so the plasmon can be many eV wide, and another zero could have counted. Its energy hasn't been tested against measurement."], "values": {"unscreened_plasma_energy_of_free_electrons_eV": 3.86, "least_unscreened_plasma_energy_over_polarisations_eV": 2.21, "polarisation_of_plasmon_and_onset": "in the direction in which the crystal conducts best", "lowest_plasmon_eV": 11.68, "interband_onset_eV": null, "reflectance_percent": {"450 nm": 46, "550 nm": 59, "633 nm": 63, "650 nm": 62}, "permittivity_at_633_nm": {"ε1": -7.6, "ε2": 14}, "interband_ε2": {"0.5 eV": 75, "0.75 eV": 48, "1 eV": 29, "1.25 eV": 20, "1.5 eV": 17, "2 eV": 13, "3 eV": 7.9, "5 eV": 5.4}, "plasmonic_quality_−ε1/ε2_at_633_nm": 0.56, "colour_CIELAB": {"L*": 81, "a*": 0, "b*": 12, "C*": 12}, "sunlight_absorbed_by_an_opaque_piece_percent": 40, "daylight_through_a_10_nm_film_percent": 38, "width_of_hyperbolic_range_eV": 0.0, "absorption_of_a_small_sphere_in_water_um2_per_um3": {"400 to 700 nm": 24, "700 to 1350 nm": 5.2}, "mean_interband_ε2_from_800_to_2500_nm": 35}, "structure": {"cell": {"a": 11.683, "b": 4.416, "c": 6.798, "beta": 100.54}, "sites": [["Sr", "4i", 0.324, 0, 0.269], ["Au", "4i", 0.4018, 0, 0.8058], ["Ga", "2a", 0, 0, 0], ["Ga", "4i", 0.0676, 0, 0.3797]], "relaxed_in": "r²SCAN", "starting_structure": "a calculated one from the Alexandria database"}, "ground_state": {"method": "r²SCAN", "program": "dft", "energy_above_hull_meV_per_atom": 83, "magnetic_order": "none"}, "notes_on_the_results": {"notes": ["The free electrons' plasma energy is 3.86 eV (4.8 along b, 4.1 along c and 2.2 perpendicular to the bc plane). The plasmon is given for light polarised in the direction in which the crystal conducts best. With the transitions between bands, the lowest plasmon lies at 11.68 eV, where that polarisation's ε₁ rises through zero and ε₂, with the free electrons' part, is 0.68.", "For light polarised in the direction in which the crystal conducts best, the ε₂ of the transitions between bands is already over 1 at 0.3 eV, the lowest energy that is looked at, so no onset is given. A clear window, in which it stays under 1 just above the plasmon, is looked for only where the plasmon lies under 5 eV.", "At 633 nm, by axis, ε is −15 + 14i along b, −13 + 13i at 3° from c and 4.5 + 14i nearly perpendicular to the bc plane. Depending on the polarisation, the reflectance runs from 44 to 73%, a contrast of 29 points.", "The absorption of a small sphere of it in water has no strong, clear peak between 0.5 and 5 eV, but rises to 85 μm² per μm³ by 5 eV. The sphere's plasmon needs ε₁ near −3.5 and a small ε₂.", "From 0.54 eV to 5.59 eV, ε₁ is negative for one polarisation and positive for another. But to count as hyperbolic it has to be larger in size than ε₂ in both, and no such range is 0.05 eV wide. Within that stretch it comes nearest at 1.28 eV, where ε is −23 + 20i along c and 7.9 + 14i perpendicular to the bc plane."]}, "run_times": {"this_property": ["r²SCAN single point with independent-particle optics (7 atoms, 360 k-points, 180-point k-mesh for the optics, 109 bands, k·p interpolation between the k-points): 3.5 min on 4 vCPUs (Intel Xeon)."]}}